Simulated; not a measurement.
{"material": "amorphous SiO₂/largely crystalline HfO₂ with an oxide layer of 75% Sr and 25% Nb", "family": "dipole layers between amorphous silica and largely crystalline hafnia", "design": {"dopant": "Nb", "codopant": "Sr", "share": 75}, "added_cations_1e14_per_cm2": {"Nb": 1.81, "Sr": 5.44}, "method": "Learned potentials made this structure. NEP89 quenched the two films, and PET-MAD relaxed them, and then, with every mass set to 25 u, melted the middle of the stack at 5000 K, held it at 3200 K for 4.5 ps, cooled it to 1400 K in 9 ps and then to 100 K, and relaxed it. r²SCAN at 500 eV (PAW, Γ point, dipole correction) then relaxed it for up to 12 steps, towards 0.12 eV/Å. Atoms tagged 0 stayed where the potentials put them, and those tagged 2 moved as one body. The undoped stacks' and crystalline oxides' values were calculated beforehand in the DFT code, with the same PAW files. A threshold shift is the vacuum step of a blank, which is the same stack with a layer of HfO₂, less this stack's.", "check_against_measurements": "This method missed its check: for six elements, differences between mean shifts were 0.32 V off, where 0.25 was allowed and predicting no change gives 0.44. That supports a large change's direction, and not its size. The other quantities are unchecked. No measured shift was compared for Nb. Measured with Sr alone, in other stacks: the most negative of five caps of unknown dose (Kirsch et al., Applied Physics Letters, 2008), whose shifts were 0.25 to 0.6 V in size (Sivasubramani et al., VLSI Symposium 2007).", "limits": "There is no silicon channel, gate metal or fixed charge, and the layer was put at the interface by hand. The potentials have no explicit long-range electrostatics. PET-MAD's energies favour large dipoles more than r²SCAN's do, so it probably exaggerates differences between layers. The slab's free faces can set its gap. The melt's height is fixed by an assumed volume for each oxide, which the added thickness mostly repeats.", "note": "This is one small glass. Its step scatters from glass to glass by 0.6 to 1.2 V, depending on the layer, so only the mean of many is a prediction. A state's shares are as the DFT code divides it among the atoms, and another division would give other shares.", "zero_of_the_shifts": "The blank only adds HfO₂ to HfO₂, which should shift nothing, yet its vacuum step lies 0.26 ± 0.05 V from that of the stack with no layer, for an unknown cause. So the zero of these shifts is unsure by about that much, and those from the blank were mostly more negative than the measured ones.", "threshold_shift_of_all_cells_V": {"mean": -0.974, "standard_error": 0.083, "cells": 128, "mean_from_the_stack_with_no_layer": -0.709}, "r2SCAN": {"vacuum_step_hafnia_less_silica_eV": -0.673, "slab_gap_eV": 3.408, "highest_filled_state_shares": {"Si": 0.0, "O": 0.94, "Hf": 0.04, "Sr": 0.02, "Nb": 0.0}, "lowest_empty_state_shares": {"Si": 0.02, "O": 0.32, "Hf": 0.0, "Sr": 0.0, "Nb": 0.65}, "threshold_shift_V": -1.168, "largest_force_left_eV_per_angstrom": 0.09, "dopants": {"Nb": {"effective_coordination_number": 4.37, "oxygen_bond_angstrom": 1.896, "share_of_its_oxygens_on_Si": 0.5, "share_of_its_oxygens_on_Hf": 0.2}, "Sr": {"effective_coordination_number": 5.38, "oxygen_bond_angstrom": 2.559, "share_of_its_oxygens_on_Si": 0.59, "share_of_its_oxygens_on_Hf": 0.41}}, "Si_O_Si_bridges": 41, "oxygens_on_one_Si": 14, "O_O_bonds": 0}, "structure_from_the_learned_potentials": {"cell_angstrom": [10.5, 10.5, 29.0], "elements": "Si O O O O Si Si O O O Si O Si O O Si Si O Si Si O O O O O O O Si O O Si O O O O O O O Si O Si Si O O Si O Si O O O O Si O O O O Si O O O Si O O Si O O Si O O Si Si Si O O O O Hf O O Hf Hf O O O O O Hf O O O O O Hf O O O Hf O O O O O O Hf O O Hf Hf Hf O O O O O Hf O O Hf Hf Hf O O Hf O O Hf O O O O Hf Hf O O Hf O Hf O Hf Hf O Hf Hf O O Sr O Nb Sr Sr O O O O O Sr Sr Sr O Nb O O O", "tags": "1111101001001000110101010100110100111100100110101001001000011110010110111121112112111211121211222122111121221212211111122222212121221122221222221111111111111111111", "positions_angstrom": [[8.845, 4.601, 11.647], [7.211, 9.036, 12.215], [3.421, 8.358, 11.549], [0.871, 9.378, 12.021], [7.97, 5.467, 12.677], [1.683, 9.349, 5.806], [9.213, 6.722, 9.506], [3.358, 4.165, 8.402], [4.925, 0.256, 5.563], [8.25, 7.779, 10.319], [9.61, 0.079, 5.99], [5.833, 0.377, 8.03], [0.605, 2.752, 12.744], [0.012, 7.313, 8.682], [5.95, 8.423, 5.234], [5.747, 9.278, 8.3], [7.571, 2.31, 9.808], [2.671, 0.375, 11.825], [7.364, 8.308, 6.078], [4.793, 2.366, 10.697], [2.105, 6.207, 7.649], [9.798, 3.744, 12.648], [8.967, 1.576, 5.812], [0.357, 1.667, 11.502], [4.511, 8.769, 7.355], [4.804, 3.518, 11.744], [7.072, 8.589, 7.661], [4.584, 9.181, 5.761], [5.99, 2.568, 9.584], [0.736, 2.025, 14.121], [1.116, 0.447, 8.111], [5.325, 10.116, 14.097], [8.209, 4.13, 6.502], [3.106, 8.949, 5.083], [1.036, 6.251, 12.86], [3.504, 5.861, 12.128], [8.166, 3.623, 10.568], [5.136, 0.946, 11.497], [8.014, 2.541, 6.734], [8.266, 6.064, 8.403], [9.152, 8.62, 16.358], [0.682, 6.831, 7.278], [0.907, 7.991, 6.199], [2.747, 9.291, 14.01], [6.78, 8.164, 10.921], [1.533, 2.036, 8.096], [1.171, 0.342, 11.17], [8.243, 2.182, 8.306], [1.737, 5.296, 10.281], [2.145, 10.183, 7.118], [6.48, 2.259, 6.326], [4.153, 9.372, 14.92], [10.131, 0.107, 7.548], [10.202, 5.732, 6.622], [5.733, 6.978, 11.4], [7.892, 6.78, 5.909], [8.597, 5.654, 6.853], [3.987, 2.076, 7.136], [8.492, 9.428, 5.67], [9.645, 5.723, 10.707], [1.931, 5.295, 11.947], [3.837, 6.534, 9.563], [7.712, 1.054, 10.87], [5.31, 1.259, 6.767], [0.48, 10.253, 5.112], [3.476, 2.017, 9.794], [3.064, 2.584, 8.334], [1.131, 10.419, 9.628], [5.823, 8.957, 9.871], [2.675, 5.5, 8.969], [4.108, 6.962, 11.09], [2.518, 9.365, 12.421], [7.254, 2.635, 19.848], [7.266, 3.458, 16.362], [2.009, 9.288, 22.104], [9.019, 0.08, 18.492], [7.305, 9.448, 18.522], [5.43, 8.011, 17.907], [9.008, 9.288, 22.102], [3.734, 9.453, 18.43], [2.028, 6.847, 19.78], [3.759, 8.962, 23.916], [1.977, 0.2, 18.311], [0.349, 4.609, 16.426], [0.317, 0.171, 20.272], [2.005, 1.316, 21.902], [0.258, 4.175, 18.34], [0.203, 5.42, 20.176], [3.824, 7.96, 19.899], [5.508, 4.037, 22.102], [9.161, 2.837, 18.178], [9.009, 4.04, 22.105], [5.564, 6.761, 19.816], [3.79, 0.15, 20.147], [3.758, 1.27, 23.856], [0.257, 6.522, 23.867], [3.76, 10.401, 22.386], [8.88, 5.36, 18.22], [7.259, 6.52, 23.862], [2.01, 4.04, 22.1], [2.047, 8.181, 18.097], [7.192, 0.144, 20.262], [3.737, 2.725, 20.057], [5.496, 1.551, 19.771], [0.261, 3.71, 23.915], [2.044, 5.487, 18.34], [5.508, 7.816, 23.492], [0.257, 10.403, 22.386], [7.328, 3.936, 18.234], [7.257, 3.711, 23.917], [5.611, 0.111, 18.246], [0.258, 8.964, 23.915], [9.006, 1.317, 21.905], [3.842, 5.406, 20.185], [3.728, 4.123, 18.512], [3.899, 5.231, 16.382], [0.335, 2.701, 19.999], [9.073, 1.6, 19.808], [8.993, 6.658, 19.744], [9.008, 7.817, 23.493], [9.01, 6.568, 21.908], [3.76, 6.52, 23.864], [5.508, 2.565, 23.492], [5.506, 1.316, 21.906], [0.258, 1.27, 23.858], [2.012, 1.622, 19.802], [7.256, 8.962, 23.916], [0.24, 7.921, 19.957], [5.506, 6.564, 21.908], [7.274, 7.936, 19.845], [9.008, 2.565, 23.491], [2.007, 7.818, 23.496], [5.334, 2.857, 18.13], [7.249, 5.44, 20.281], [0.259, 5.155, 22.393], [5.509, 9.287, 22.1], [3.759, 5.154, 22.391], [7.259, 1.269, 23.863], [0.312, 9.422, 18.603], [7.259, 5.152, 22.39], [2.007, 6.568, 21.911], [2.009, 2.565, 23.488], [7.26, 10.403, 22.389], [3.758, 3.711, 23.916], [9.426, 7.48, 15.256], [6.33, 1.23, 15.98], [3.759, 10.139, 16.298], [6.629, 0.436, 12.427], [9.597, 7.634, 12.814], [5.643, 4.992, 13.225], [9.113, 8.053, 17.972], [5.673, 5.462, 18.216], [7.728, 9.446, 16.4], [0.006, 9.561, 16.484], [7.18, 1.584, 13.658], [8.852, 4.816, 15.164], [1.53, 1.047, 16.016], [1.663, 6.504, 15.963], [6.565, 6.051, 15.411], [5.239, 6.518, 16.498], [4.326, 7.787, 15.315], [2.089, 2.914, 18.07], [1.863, 3.739, 12.391]]}, "structure_after_r2SCAN": {"cell_angstrom": [10.5, 10.5, 29.0], "elements": "Si O O O O Si Si O O O Si O Si O O Si Si O Si Si O O O O O O O Si O O Si O O O O O O O Si O Si Si O O Si O Si O O O O Si O O O O Si O O O Si O O Si O O Si O O Si Si Si O O O O Hf O O Hf Hf O O O O O Hf O O O O O Hf O O O Hf O O O O O O Hf O O Hf Hf Hf O O O O O Hf O O Hf Hf Hf O O Hf O O Hf O O O O Hf Hf O O Hf O Hf O Hf Hf O Hf Hf O O Sr O Nb Sr Sr O O O O O Sr Sr Sr O Nb O O O", "tags": "1111101001001000110101010100110100111100100110101001001000011110010110111121112112111211121211222122111121221212211111122222212121221122221222221111111111111111111", "positions_angstrom": [[8.9, 4.584, 11.57], [7.328, 9.034, 12.148], [3.509, 8.321, 11.506], [0.987, 9.354, 12.004], [8.06, 5.468, 12.595], [1.683, 9.349, 5.806], [9.23, 6.705, 9.485], [3.358, 4.165, 8.402], [4.925, 0.256, 5.563], [8.29, 7.765, 10.283], [9.61, 0.079, 5.99], [5.833, 0.377, 8.03], [0.654, 2.7, 12.653], [0.012, 7.313, 8.682], [5.95, 8.423, 5.234], [5.747, 9.278, 8.3], [7.569, 2.311, 9.778], [2.758, 0.364, 11.757], [7.364, 8.308, 6.078], [4.818, 2.354, 10.678], [2.105, 6.207, 7.649], [9.883, 3.724, 12.528], [8.967, 1.576, 5.812], [0.43, 1.637, 11.395], [4.511, 8.769, 7.355], [4.823, 3.472, 11.763], [7.072, 8.589, 7.661], [4.584, 9.181, 5.761], [5.995, 2.608, 9.56], [0.711, 1.938, 14.011], [1.116, 0.447, 8.111], [5.548, 10.127, 13.86], [8.209, 4.13, 6.502], [3.106, 8.949, 5.083], [1.128, 6.18, 12.863], [3.582, 5.81, 12.12], [8.172, 3.621, 10.524], [5.197, 0.915, 11.398], [8.014, 2.541, 6.734], [8.266, 6.064, 8.403], [9.646, 8.618, 16.083], [0.682, 6.831, 7.278], [0.907, 7.991, 6.199], [2.965, 9.32, 13.936], [6.83, 8.144, 10.897], [1.533, 2.036, 8.096], [1.251, 0.306, 11.129], [8.243, 2.182, 8.306], [1.765, 5.273, 10.287], [2.145, 10.183, 7.118], [6.48, 2.259, 6.326], [4.446, 9.344, 14.727], [10.131, 0.107, 7.548], [10.202, 5.732, 6.622], [5.805, 6.943, 11.372], [7.892, 6.78, 5.909], [8.597, 5.654, 6.853], [3.987, 2.076, 7.136], [8.492, 9.428, 5.67], [9.714, 5.691, 10.637], [2.016, 5.231, 11.939], [3.864, 6.505, 9.554], [7.769, 1.01, 10.733], [5.31, 1.259, 6.767], [0.48, 10.253, 5.112], [3.484, 2.022, 9.787], [3.064, 2.584, 8.334], [1.179, 10.354, 9.598], [5.85, 8.942, 9.867], [2.675, 5.5, 8.969], [4.181, 6.907, 11.081], [2.64, 9.359, 12.365], [7.759, 2.6, 19.519], [7.701, 3.525, 16.064], [2.533, 9.249, 21.761], [9.532, 0.064, 18.168], [7.815, 9.423, 18.219], [5.906, 7.998, 17.597], [9.532, 9.249, 21.759], [4.226, 9.423, 18.144], [2.54, 6.795, 19.44], [4.284, 8.923, 23.573], [2.464, 0.167, 18.009], [0.88, 4.543, 16.091], [0.826, 0.149, 19.943], [2.529, 1.276, 21.559], [0.779, 4.143, 17.999], [0.73, 5.386, 19.811], [4.329, 7.923, 19.604], [6.032, 3.997, 21.759], [9.652, 2.829, 17.846], [9.533, 4.001, 21.762], [6.057, 6.735, 19.494], [4.301, 0.13, 19.826], [4.282, 1.23, 23.513], [0.781, 6.482, 23.524], [4.284, 10.362, 22.043], [9.399, 5.362, 17.852], [7.783, 6.481, 23.519], [2.534, 4.001, 21.758], [2.555, 8.146, 17.794], [7.714, 0.113, 19.93], [4.244, 2.705, 19.734], [6.008, 1.52, 19.449], [0.785, 3.671, 23.572], [2.598, 5.45, 17.975], [6.032, 7.776, 23.149], [0.782, 10.364, 22.044], [7.842, 3.946, 17.95], [7.781, 3.671, 23.574], [6.125, 0.084, 17.939], [0.782, 8.924, 23.572], [9.53, 1.277, 21.562], [4.35, 5.368, 19.858], [4.237, 4.069, 18.199], [4.452, 5.171, 15.879], [0.851, 2.678, 19.65], [9.587, 1.576, 19.475], [9.507, 6.632, 19.406], [9.532, 7.777, 23.15], [9.534, 6.528, 21.565], [4.284, 6.481, 23.521], [6.032, 2.525, 23.149], [6.03, 1.276, 21.563], [0.782, 1.231, 23.516], [2.518, 1.589, 19.478], [7.781, 8.922, 23.574], [0.747, 7.881, 19.639], [6.03, 6.524, 21.566], [7.774, 7.893, 19.515], [9.533, 2.526, 23.148], [2.532, 7.778, 23.153], [5.838, 2.812, 17.8], [7.762, 5.388, 19.907], [0.783, 5.116, 22.05], [6.034, 9.247, 21.757], [4.283, 5.114, 22.048], [7.783, 1.23, 23.52], [0.829, 9.384, 18.297], [7.783, 5.113, 22.047], [2.531, 6.528, 21.568], [2.533, 2.526, 23.145], [7.784, 10.364, 22.046], [4.282, 3.672, 23.573], [9.894, 7.445, 15.023], [6.804, 1.277, 15.781], [4.191, 10.138, 16.098], [6.715, 0.438, 12.316], [9.687, 7.637, 12.672], [5.797, 4.866, 13.269], [9.601, 8.044, 17.68], [6.106, 5.435, 17.884], [8.229, 9.448, 16.09], [0.513, 9.528, 16.19], [7.302, 1.684, 13.43], [9.324, 4.852, 14.938], [1.941, 1.09, 15.76], [2.11, 6.476, 15.555], [7.08, 6.212, 15.155], [5.7, 6.526, 16.2], [4.67, 7.764, 15.023], [2.606, 2.863, 17.726], [1.94, 3.668, 12.352]]}, "run_times": ["melt and quench of 2 cells with the learned potential PET-MAD, 64 runs (163 atoms): 3,030 to 8,620 s each on 4 vCPUs (AMD EPYC, Intel Xeon).", "r²SCAN relaxation, 128 runs (163 atoms): 146 to 1,236 s each on 16 vCPUs (AMD EPYC, Intel Xeon).", "HSE06 single point, 4 runs (163 atoms): 432 to 804 s each on 16 vCPUs (AMD EPYC)."]}